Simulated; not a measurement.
{"formula": "EuGa2As2O7", "space_group": "R32", "property": "magnetic ordering temperature, exchange couplings and magnons", "method": {"name": "r²SCAN+U (U = 5.4 eV on Eu) linear response, with a classical Monte Carlo", "program": "The DFT code and UppASD 6.0.2", "known_error": "It gave 0.5 to 2.9 times the measured one, and came within a quarter for none."}, "notes": ["These values belong to the calculated collinear order, which may well not be the real one, and another order would have others.", "The spins are turned slightly, with all the electrons free to relax, and the energy is mapped on E = −Σ J e·e over pairs of unit vectors, so a positive J favours parallel spins.", "The Curie–Weiss temperature is much rougher than an ordering temperature, and can have the wrong sign where couplings compete.", "A coupling's neighbours are the number of such pairs that an atom of its first site has, on average.", "With the same couplings, quantum spins S would have mean-field and Curie–Weiss temperatures (S + 1)/S times as large as these classical ones.", "The model leaves out the spins' dipolar energy, which matters where they order at a few kelvin.", "With a U the couplings and magnons may still be too strong. Classical spins order too low, which can hide that in the temperature.", "The remaining notes are on the crystal's structure and ground state.", "r²SCAN can make the volume of a compound of divalent Eu 5% too small.", "r²SCAN puts europium's filled 4f states too high, so the real gap may be much wider than r²SCAN's.", "r²SCAN can choose the wrong magnetic order, or give one to a crystal that really has none."], "caution": "The crystal's structure or ground state is in some doubt; see the notes after the results.", "values": {"curie_temperature_K": 0.56, "mean_field_temperature_K": 0.93, "curie_weiss_temperature_K": 0.93, "model_keeps_the_order": true, "magnon_bandwidth_meV": 0.1, "spin_wave_stiffness_meV_Å2": 0.21, "exchange_stiffness_pJ_per_m": 0.0, "mean_spins_with_what_they_induce_μB": {"Eu": 7.0}, "chief_couplings": [{"pair": "Eu–Eu", "distance_Å": 5.25, "neighbours": 6, "J_meV": 0.04}]}, "structure": {"cell": {"a": 5.255, "c": 24.206}, "sites": [["Eu", "3a", 0, 0, 0], ["Ga", "6c", 0, 0, 0.4271], ["As", "6c", 0, 0, 0.231], ["O", "3b", 0, 0, 0.5], ["O", "18f", 0.0212, 0.3989, 0.9356]], "relaxed_in": "r²SCAN", "starting_structure": "a calculated one from the Alexandria database"}, "ground_state": {"method": "r²SCAN", "program": "dft", "energy_above_hull_meV_per_atom": 48, "magnetic_order": "ferromagnetic", "kind_of_order_is_decided_in_this_method": false}, "notes_on_the_results": {"notes": ["Europium's couplings are weak, so they can be sensitive to the PAW data, to the U, and to the orbitals on which that acts, which here are orthogonalised pseudo-atomic ones.", "In this calculation it is an insulator.", "All of one atom's couplings add up to: Eu +0.24 meV. The model fades them out between 7 and 14 Å, and each sum is of the faded ones, though the chief couplings are given whole.", "In the model this order is stable against every small turn, so no spiral, canting or other order lies lower.", "The magnons are from linear spin-wave theory without anisotropy. Their stiffness is the geometric mean of three principal values that run from 0.04 to 0.48 meV Å².", "The response is on a k-mesh of 108 points, with a smearing of 0.05 eV.", "The remaining notes are on the crystal's structure and ground state.", "The magnetic order is undecided, since the lowest states are too close to rank with confidence."]}, "run_times": {"this_property": ["r²SCAN+U single point (12 atoms, 108 k-points, spin-polarised, light settings): 20 s on 4 vCPUs (Intel Xeon).", "r²SCAN+U single point with exchange couplings (12 atoms, 108 k-points, spin-polarised): 4.0 min on 4 vCPUs (Intel Xeon).", "UppASD, classical Heisenberg Monte Carlo temperature scan with the model's ground state and spin waves (1 spin and 33 couplings per cell, supercells of some thousands of spins): 68 s on 2 vCPUs (Intel Xeon).", "Together these used 20 vCPU-minutes."]}}